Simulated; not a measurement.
{"formula": "Zn3Cr4PaO12", "space_group": "Im-3", "property": "electric field gradients and quadrupole couplings", "method": {"name": "r²SCAN+U (U = 1 eV on Cr)", "program": "dft", "known_error": "In our tests on 74 crystals, none a known magnet or with a U, 83 quadrupole couplings lay typically 10% from the measured ones, but small ones can be far off, and in four salts with nearly degenerate d orbitals Fe's Mössbauer splittings were mostly 1.6 to 3 times too large."}, "notes": ["The gradients are for atoms at rest. Vzz is the tensor's principal value of largest size. A coupling is the size of eQVzz/h, for the isotope's tabulated quadrupole moment Q (Stone, IAEA, INDC(NDS)-0833, 2021).", "Spin–orbit coupling is left out, which can move the gradients at and beside Pa. In our tests it moved some heavy elements' by next to nothing, and Bi's in Bi₂Se₃ by over half.", "The remaining notes are on the crystal's structure and ground state.", "Few compounds of Pa have been made, so a missing competing phase is likelier than usual.", "r²SCAN+U can choose the wrong magnetic order, or give one to a crystal that really has none."], "caution": "Some of these results are doubtful; see the notes after them.", "structure": {"cell": {"a": 7.372}, "sites": [["Zn", "6b", 0, 0.5, 0.5], ["Cr", "8c", 0.25, 0.25, 0.25], ["Pa", "2a", 0, 0, 0], ["O", "24g", 0, 0.1764, 0.2909]], "relaxed_in": "r²SCAN+U (U = 1 eV on Cr)", "starting_structure": "a calculated one from the Alexandria database"}, "values": {"sites": {"Zn": {"Vzz_1e21_V_per_m2": 17.2, "asymmetry": 0.19, "Vzz_axis": "along ⟨100⟩", "isotope": "67Zn", "quadrupole_coupling_size_MHz": 50.7, "highest_NQR_line_MHz": 15.1}, "Cr": {"Vzz_1e21_V_per_m2": -1.03, "asymmetry": 0.79, "isotope": "53Cr", "quadrupole_coupling_size_MHz": 3.75, "highest_NQR_line_MHz": 2.06}, "Pa": {"Vzz_1e21_V_per_m2": null}, "O": {"Vzz_1e21_V_per_m2": -3.76, "asymmetry": 0.42, "isotope": "17O", "quadrupole_coupling_size_MHz": 2.33, "highest_NQR_line_MHz": 0.675}}}, "ground_state": {"method": "r²SCAN+U", "program": "dft", "energy_above_hull_meV_per_atom": 142, "magnetic_order": "antiferromagnetic", "kind_of_order_is_decided_in_this_method": false}, "notes_on_the_results": {"notes": ["In 10²¹ V/m², Vzz comes out as −10.2 (asymmetry 0.18) at Pa. That isn't given as a value, since the f shell may be partly filled, and this calculation can't be relied on for which of its orbitals are filled.", "At Cr and O, a coarser mesh of k-points may change the gradient by up to a quarter, or by 0.04 × 10²¹ V/m² where it is small.", "The gradients are those of the magnetic state, whose order, uneven filling of the orbitals or slight distortion can give a site a gradient or an asymmetry that the structure's symmetry forbids. Where it makes a site's atoms differ, the largest is given. Vzz runs from +16.5 to +17.2 at Zn and from −3.76 to −3.52 at O. An NQR line leaves out the hyperfine field of that order, which would split it.", "The remaining notes are on the crystal's structure and ground state.", "The magnetic order is undecided, since the lowest states are too close to rank with confidence.", "In its magnetic order, a distortion strains the crystal by up to 0.5%, which is averaged out in the structure that is given.", "The electrons with a U may settle in several states, and this is the lowest that a search found in this cell.", "The ground state's Fermi level lies about 0.3 eV below a gap of about 1.2 eV, with 1 hole between them for every 20 atoms.", "The crystal comes out as a metal with its U, which suits insulators: a U favours moments, and an order of charges or orbitals that would open a gap can be missed."]}, "run_times": {"this_property": ["r²SCAN+U single point with electric field gradients, 2 runs (20 atoms, spin-polarised): 73 s (500 k-points) and 96 s (864 k-points) on 16 vCPUs (Intel Xeon)."]}}